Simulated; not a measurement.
{"property": "binding of a point defect to a dislocation", "host": "GaAs", "host_structure": "zinc-blende", "dislocation": "perfect 60° dislocation", "burgers_vector": "1/2⟨110⟩, 4.01 Å long", "line": "⟨110⟩", "glide_plane": "{111}", "core": "As core", "form": "glide set, with a 5/7 ring and a single period (rings as seen along the line)", "defect": "interstitial Li", "series": ["Interstitials at the perfect 60° dislocation (As core) in GaAs, by defect", "Interstitial Li at the dislocations of GaAs, by dislocation"], "definition": "The defect's energy in the perfect crystal less that at its best place found at the core, each over the same cell without it, so that a positive value means attraction. The defect is defined by the atoms added and removed, and may take any shape. The main value has the Fermi level at the middle of each method's own gap, and on each side the charge that HSE06 makes stable there, among those found. The cores' own bands keep their filling.", "cell": "A periodic cell of 576 atoms, 16.0 Å long along the line, has two straight dislocations of opposite sign. Each lies 20 Å from the nearest other, and the cell was strained to cancel its mean stress, except along the line. They were begun undissociated, and the cell is too small for widely split partials. The two cores are chemically unlike, and can carry opposite charges, which shifts each one's electrostatic potential. One dislocation takes the defect.", "method": "Plane-wave PAW DFT in our DFT code, at 0 K, with no vibrations or spin–orbit coupling. Every run has a cutoff of 330 eV (the middle of its fade, and below the program's default for many elements), with our DFT code's larger frozen core for As, and Gaussian smearing of 0.01 eV. r²SCAN relaxed the structures, at its own lattice. The values in HSE06 and a dielectric-dependent r²SCAN hybrid (8.6% exact exchange, which is 1/ε∞ in r²SCAN) are single points on those. Each supercell's energy follows our DFT code's search for lower electronic states, magnetic ones included. The reference is a perfect supercell of 576 atoms with the same length along the line. Forces are under 0.02 eV/Å, at the k-point (¼, ¼, ¼). Charged cells have Kumagai and Oba's correction, with r²SCAN's static permittivity (a mean of 13.7), and the two cells are aligned by the potential at the atoms farthest from the cores. A charge counts only where our own test finds its carriers bound to the defect, and not spread through the cell or along a core. A carrier that only a hybrid's own relaxation would trap is missed.", "search": "At the core the learned potential PET-MAD made 96 relaxations, from unlike hollows and other places and from random leaps. At each charge of the main search another learned potential relaxed 76 starts. In 112 more in all, the interstitial had changed places with a near atom. DFT relaxed 17 structures: the lowest of those, and at other charges its own lowest and some with a bond opened. The perfect crystal was searched likewise, with 6 in DFT.", "known_errors": "This kind of calculation missed its small check against measurements. In Si, r²SCAN binds neutral O 44% and neutral B 90% more strongly than measured, and neutral Au 53% more weakly, though measurements average over sites. A weaker check of sites, mostly against images of nitride alloys, passed with 9 of 10: in eight cases in GaN, AlN and diamond (four from one experiment) r²SCAN puts the solute on the observed side of the core, as its size alone would, and in GaN it picks the dislocation that gathers more Al, but not the one that gathers more Mg. Binding energies in other hosts, and the charge levels, are unchecked. In 15 repeats, a cell with 1.8 times the atoms changed r²SCAN's binding by 0.025 eV (3%) on average, and by up to 0.08 eV (20%) for a charged dopant in GaAs. In 5, a longer line changed it by 0.016 eV (1%) on average. In 29 random cases, two searches from different seeds, one twice as wide and neither with exchanges of atoms, gave main values within 0.05 eV in 25. For a vacancy and an interstitial in SiC they differed by 0.6 and 0.7 eV (19 and 66%). In 6 cases the energy at some charge differed by over 0.1 eV, so the other charges and the levels are less sure. On 67 bindings in 14 semiconductors, r²SCAN in VASP differed by 0.024 eV (2%) on average, and at most by 0.18 eV (43%), for Cu in InP. That leaves out five in which VASP ended in another spin state, and those in which it gave no value. In 58 tests of r²SCAN, PBEsol and RPBE on small cells, these settings gave forces within 0.5% of those at 600 eV with the default cores.", "doubts": ["A charged defect's binding here includes the electrostatic potential of a charged line, which depends on the distance to the other core, and in a real crystal on its screening."], "charge": {"at_the_core": 1, "in_the_perfect_crystal": 1}, "binding_energy_eV": {"r²SCAN": 0.65, "HSE06": 0.65, "dielectric-dependent r²SCAN hybrid": 0.66}, "agreement": "All find attraction. They span 0.01 eV, or 2% of their mean size.", "by_charge": {"+3": {"r²SCAN at the core": "5 As + 4 Ga at 2.72–3.28 Å, 0.0 μB, but not stable while the clean core is neutral, so the core itself may hold these carriers", "r²SCAN in the perfect crystal": "leaves holes in a band"}, "+2": {"r²SCAN at the core": "5 As + 4 Ga at 2.62–3.18 Å, 1.0 μB, but not stable while the clean core is neutral, so the core itself may hold these carriers", "r²SCAN in the perfect crystal": "not calculated"}, "+1": {"r²SCAN at the core": "5 As + 3 Ga at 2.55–3.01 Å, 0.0 μB", "r²SCAN in the perfect crystal": "4 As + 6 Ga at 2.50–2.90 Å, 0.0 μB", "binding_eV": {"r²SCAN": 0.65, "HSE06": 0.65}}, "0": {"r²SCAN at the core": "leaves electrons in a band", "r²SCAN in the perfect crystal": "leaves electrons in a band"}, "−1": {"r²SCAN at the core": "leaves electrons in a band", "r²SCAN in the perfect crystal": "leaves electrons in a band"}}, "charge_levels": {"about": "Transitions between the charges that count, in eV above the perfect crystal's valence edge, so with no shallow, hydrogen-like ones. HSE06 has only the charges that r²SCAN makes stable in or near its gap, at the core or in the crystal. The core's are given only within the window in which the clean core stays neutral, as judged by the clean array's bands and by opening or forming a bond to trap two carriers, with like trials of one. Here it's narrowed by a deeper trap, which separate runs found by relaxing a guest's charged form without the guest.", "r²SCAN": {"crystal's_gap": 0.96, "in_the_perfect_crystal": "none found", "window": [0.16, 0.72], "at_the_core": "none found", "binding_eV_with_the_Fermi_level_at_the_window's_ends": [0.65, 0.65]}, "HSE06": {"crystal's_gap": 1.36, "in_the_perfect_crystal": "none found", "window": [0.39, 1.08], "at_the_core": "none found", "binding_eV_with_the_Fermi_level_at_the_window's_ends": [0.65, 0.65]}}, "by_place": {"about": "r²SCAN's binding at each unlike place that it relaxed, with the charge +1 there and in the perfect crystal.", "columns": ["x from the core's middle (Å)", "y", "the clean site's volume (% over the crystal's)", "nearest atoms", "binding (eV)"], "rows": [[0.2, 1.2, 5.5, "5 As + 3 Ga at 2.55–3.01 Å", 0.65], [1.2, -1.1, -0.1, "5 As + 3 Ga at 2.38–2.91 Å", 0.31], [2.0, 5.5, 5.6, "4 As + 6 Ga at 2.52–3.02 Å", 0.13], [3.4, 2.2, 2.9, "4 As + 5 Ga at 2.52–3.06 Å", 0.12]]}, "structures_in_r²SCAN": {"about": "Of the main states. Atoms are given in Å from the guest, with z along the line, and at the core y normal to {111}. The crystal's nearest neighbours are 2.45 Å apart. An interstitial's clean site is the six nearest atoms of the clean cell. A Löwdin charge depends on its basis, and suits only a comparison of the two places.", "clean_core": {"period_ang": 4.01, "in_8.02_ang_of_line": {"rings_of_3_4_5_or_7_atoms": {"5": 2, "7": 6}, "atoms_without_their_four_usual_neighbours": {"As bonded to 1 As and 2 Ga": 2, "As bonded to 1 As and 3 Ga": 2}}, "shortest_and_longest_bonds_ang": {"Ga–As": [2.38, 2.63], "As–As": [2.46, 2.46]}, "least_and_greatest_bond_angle_deg": [83, 137]}, "at_the_core": {"ang_from_the_core's_middle": 1.3, "side": "away from the extra half-plane (stretched)", "clean_site's_Voronoi_volume_percent_over_the_crystal's": 5.5, "electron's_potential_energy_at_the_clean_site_over_the_far_atoms'_eV": 0.07, "nearest_atoms": "5 As + 3 Ga at 2.55–3.01 Å", "host_atoms_that_moved_over_0.3_bonds": 0, "Lowdin_charge_e": 0.73, "moment_added_to_the_cell_muB": 0.0, "charge_correction_eV": 0.05, "atoms": ["Li 0.00 0.00 0.00", "As 0.39 -1.61 -1.93", "As -1.78 -1.70 0.92", "As 0.36 -1.59 2.21", "As 1.90 1.77 1.09", "As -1.95 1.80 -1.07", "Ga 2.46 -0.74 1.28", "Ga 0.65 2.63 -0.98", "Ga -2.70 -0.63 -1.16", "Ga 2.41 -0.67 -2.81", "As 1.92 1.80 -2.93", "As -1.75 -1.66 -3.14", "As -1.95 1.81 2.94", "Ga -2.66 -0.59 2.90", "Ga 0.59 2.53 3.07", "As 3.68 -1.48 -0.67", "Ga -3.12 2.69 0.93"]}, "in_the_perfect_crystal": {"nearest_atoms": "4 As + 6 Ga at 2.50–2.90 Å", "host_atoms_that_moved_over_0.3_bonds": 0, "Lowdin_charge_e": 0.76, "moment_added_to_the_cell_muB": 0.0, "charge_correction_eV": 0.06, "atoms": ["Li 0.00 0.00 0.00", "As 0.00 -2.50 0.00", "As -1.18 0.84 -2.04", "As 2.36 0.84 0.00", "As -1.18 0.84 2.04", "Ga 2.36 -1.67 0.00", "Ga -1.18 -1.67 -2.04", "Ga 1.18 1.67 -2.04", "Ga -1.18 -1.67 2.04", "Ga 1.18 1.67 2.05", "Ga -2.36 1.67 0.00"]}}, "run_times": ["r²SCAN relaxation of the host alone in the dipole's cell, with a search for lower electronic states, in our DFT code (576 atoms): 45 s on one H200.", "a search of a defect's sites and shapes, with the learned potential PET-MAD, 2 runs (576 atoms): 350 to 494 s each on 16 vCPUs (AMD EPYC).", "r²SCAN relaxation of the defect in the dipole's cell, with a search for lower electronic states, in our DFT code, 17 runs (577 atoms): 48 to 109 s each on one H100.", "relaxations with a learned potential, and not DFT, 12 runs (577 atoms): 4 to 19 s each on one shared H100.", "r²SCAN relaxation of the host after the guest has left, in the dipole's cell, with a search for lower electronic states, in our DFT code, 2 runs (576 atoms): 56 to 70 s each on one H100.", "HSE06 single point of the defect in the dipole's cell, with a search for lower electronic states, in our DFT code, 2 runs (577 atoms): 100 to 101 s each on one H100.", "HSE06 single point of the host alone in the dipole's cell, with a search for lower electronic states, in our DFT code (576 atoms): 92 s on one H200.", "r²SCAN relaxation of carriers that the clean core traps, in the dipole's cell, with a search for lower electronic states, in our DFT code (576 atoms): 54 s on one H200.", "r²SCAN relaxation of carriers that the clean core traps, in the dipole's cell, with a search for lower electronic states, in our DFT code, 7 runs (576 atoms): 51 to 119 s each on one H100.", "dielectric-dependent r²SCAN hybrid single point of the defect in the dipole's cell, with a search for lower electronic states, in our DFT code (577 atoms): 128 s on one H100.", "dielectric-dependent r²SCAN hybrid single point of the host alone in the dipole's cell, with a search for lower electronic states, in our DFT code (576 atoms): 111 s on one H200.", "r²SCAN relaxation of the host alone in the perfect supercell, with a search for lower electronic states, in our DFT code (576 atoms): 41 s on one H100.", "r²SCAN relaxation of the defect in the perfect supercell, with a search for lower electronic states, in our DFT code, 6 runs (577 atoms): 44 to 96 s each on one H100.", "HSE06 single point of the defect in the perfect supercell, with a search for lower electronic states, in our DFT code (577 atoms): 100 s on one H100.", "HSE06 single point of the host alone in the perfect supercell, with a search for lower electronic states, in our DFT code (576 atoms): 87 s on one H200.", "dielectric-dependent r²SCAN hybrid single point of the defect in the perfect supercell, with a search for lower electronic states, in our DFT code (577 atoms): 126 s on one H100.", "dielectric-dependent r²SCAN hybrid single point of the host alone in the perfect supercell, with a search for lower electronic states, in our DFT code (576 atoms): 114 s on one H200."]}